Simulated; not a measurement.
{"formula": "CsWCl6", "space_group": "R-3", "property": "band gap", "method": {"name": "HSE06, without phonons or spin–orbit coupling", "program": "dft", "known_error": "In our one test on a magnet of a 4d or 5d metal HSE06's gap was about 2 eV wider than the measured one, and in 44 magnetic insulators of 3d metals it missed by 0.7 eV on average."}, "notes": ["Whether the gap is direct is judged in the zone of the magnetic cell, which is twice as large as the crystal's primitive cell and folds its bands.", "Spin–orbit coupling, which is left out, may change this gap.", "An atomic sphere holds only a third to three quarters of a 4d or 5d ion's spin.", "The remaining notes are on the crystal's structure and ground state.", "The magnetic orders were compared without spin–orbit coupling, which is strong on W, and can change which is lowest.", "r²SCAN+U+rVV10 can choose the wrong magnetic order, or give one to a crystal that really has none.", "A U can give moments to a compound with one d electron that really has none, as it does the metal SrVO₃, and VO₂, whose ions really pair.", "With a U, an order of the d orbitals can distort a crystal far more than it really does."], "caution": "The crystal's structure or ground state is in some doubt; see the notes after the results.", "values": {"band_gap_eV": 1.44, "gap_type": "indirect", "least_direct_gap_eV": 1.48, "band_gap_with_spin_orbit_eV": null, "sizes_of_the_largest_moments_within_atomic_spheres_μB": {"W": 0.6}}, "structure": {"cell": {"a": 9.378, "c": 8.769}, "sites": [["Cs", "3a", 0, 0, 0], ["W", "3b", 0, 0, 0.5], ["Cl", "18f", 0.0507, 0.225, 0.6532]], "relaxed_in": "r²SCAN+U+rVV10 (U = 3 eV on W)", "starting_structure": "a calculated one from the Alexandria database"}, "ground_state": {"method": "r²SCAN+U+rVV10", "program": "dft", "energy_above_hull_meV_per_atom": 8, "band_gap_eV": 1.47, "band_gap_with_spin_orbit_eV": 1.29, "magnetic_order": "antiferromagnetic"}, "notes_on_the_results": {"notes": ["HSE06 with spin–orbit coupling isn't set up here for magnets. The change that the coupling makes in r²SCAN+U+rVV10 would leave a gap of 1.26 eV, but what it does to this partly filled shell there needn't hold in HSE06.", "The remaining notes are on the crystal's structure and ground state.", "The crystal's relaxation began in space group R-3m with 8 atoms in the primitive cell, and didn't keep that symmetry.", "The crystal lies 8 meV per atom above another structure of this formula, a measured one (COD 1527332) in space group C2/c.", "The gap in r²SCAN+U+rVV10 may be too narrow, but a U on Mo or W can also open a gap in a crystal that is really a metal."]}, "run_times": {"this_property": ["HSE06 single point with band energies, 2 runs (16 atoms, 3×3×3 k-mesh, bands at 8 k-points, spin-polarised): 84 s to 2.4 min each on 32 vCPUs (Intel Xeon).", "PBEsol+U single point, 2 runs (16 atoms, 8 k-points, spin-polarised): 19 to 24 s each on 4 vCPUs (Intel Xeon).", "PBEsol+U search for the lowest filling of the orbitals (16 atoms, 8 k-points, spin-polarised, light settings): 2.0 min on 4 vCPUs (Intel Xeon).", "Together these used 2.2 vCPU-hours."]}}